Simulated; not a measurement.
{"formula": "Ca2Y3Pt2", "space_group": "C2/m", "property": "plasma frequency and Fermi velocity", "method": {"name": "r²SCAN", "program": "The DFT code and BoltzTraP2 26.3.1", "known_error": "In our tests on 28 metals, its plasma frequencies missed the measured ones by 13% in the median and were mostly too high, most of all in the magnets Fe and FeSn, at 1.7 and 2.6 times the measured."}, "notes": ["BoltzTraP2 interpolated the bands from 2093 irreducible k-points. The sums over the Fermi surface are at 300 K, without spin–orbit coupling. The plasma frequency is Drude's, unscreened. All electrons are taken to have one mean free path λ, which isn't calculated. Correlations that make electrons heavier are left out."], "structure": {"cell": {"a": 12.688, "b": 3.875, "c": 9.205, "beta": 118.94}, "sites": [["Ca", "4i", 0.3317, 0, 0.1957], ["Y", "2a", 0, 0, 0], ["Y", "4i", 0.1198, 0, 0.4361], ["Pt", "4i", 0.3356, 0, 0.7546]], "relaxed_in": "r²SCAN", "starting_structure": "a calculated one from the Alexandria database"}, "values": {"plasma_frequency_eV": 2.09, "rms_fermi_velocity_1e5_m_per_s": 2.83, "resistivity_times_mean_free_path_1e-16_ohm_m2": 34.5, "lowest_plasma_frequency_eV": 1.58, "highest_plasma_frequency_eV": 2.61, "resistivity_times_mean_free_path_along_best_axis_1e-16_ohm_m2": 23.9, "resistivity_times_mean_free_path_along_worst_axis_1e-16_ohm_m2": 53.6}, "ground_state": {"method": "r²SCAN", "program": "dft", "energy_above_hull_meV_per_atom": 32, "magnetic_order": "none"}, "notes_on_the_results": {"notes": ["The plasma frequency is 2.61 eV along b, 1.94 at 9° from a and 1.58 at 9° from the normal to the ab plane, with a root mean square of 2.09. On their own k-mesh, these sums have 0.59 states per eV and atom at the Fermi level.", "The resistivity times λ is 23.9 × 10⁻¹⁶ Ω m² along b, 37.7 at 12° from a and 53.6 at 12° from the normal to the ab plane, with a harmonic mean of 34.5."]}, "run_times": {"this_property": ["r²SCAN single point with band energies, 8 runs (7 atoms, 240 k-points): from 10 s (bands at 314 k-points) to 22 s (bands at 1,046 k-points) on 16 vCPUs (AMD EPYC), summing to 2.0 min.", "BoltzTraP2, band interpolation and Boltzmann transport, 4 runs (7 atoms, 6 bands): from 3 s (111 irreducible k-points) to 25 s (2,093 irreducible k-points) on 4 vCPUs (AMD EPYC), summing to 36 s.", "Together these used 34 vCPU-minutes."]}}